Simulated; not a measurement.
{"formula": "Ce3Ni13B2", "space_group": "P6/mmm", "property": "Bader charges", "method": {"name": "r²SCAN, with Bader's analysis of the density", "program": "our DFT code", "known_error": "In our tests on over 100 crystals, our DFT code's and VASP's mean charges of an element differed by 0.01 e in the median, and by about 0.3 e at most, in perchlorates, where our DFT code's match a calculation with all the electrons."}, "notes": ["Sites are numbered by element in the order of the structure's list, and are given only where an element's atoms differ by 0.05 e or more.", "A Bader charge is not an oxidation state: in a salt it's usually smaller, and in an alloy it also counts how the atoms share the space.", "Our own script averages the atoms' charges, and gives any maximum of the density on a bond between two like atoms of a non-metal or metalloid to those atoms.", "Electrons between the atoms, as in an electride, count as an atom's unless the density has a maximum there.", "The remaining notes are on the crystal's structure and ground state.", "r²SCAN leaves the 4f electron of trivalent Ce at the Fermi level, which can make an insulator a metal. A partly filled 4f shell has several states in r²SCAN, and a calculation can end in one that is up to 0.1 eV per atom above the lowest."], "caution": "The crystal's structure or ground state is in some doubt; see the notes after the results.", "values": {"mean_charges_e": {"Ce": 1.45, "Ni": -0.28, "B": -0.34}, "charges_of_unlike_sites_e": {"Ni1": -0.33, "Ni2": -0.3, "Ni3": -0.24}, "mean_basin_volumes_Å3": {"Ce": 17.9, "Ni": 12.3, "B": 7.6}}, "structure": {"cell": {"a": 4.916, "c": 10.931}, "sites": [["Ce", "1a", 0, 0, 0], ["Ce", "2e", 0, 0, 0.3322], ["Ni", "3g", 0.5, 0, 0.5], ["Ni", "4h", "1/3", "2/3", 0.3183], ["Ni", "6i", 0.5, 0, 0.1333], ["B", "2c", "1/3", "2/3", 0]], "relaxed_in": "r²SCAN", "starting_structure": "a calculated one from the Materials Project"}, "ground_state": {"method": "r²SCAN", "program": "our DFT code", "energy_above_hull_meV_per_atom": 10, "magnetic_order": "ferrimagnetic", "kind_of_order_is_decided_in_this_method": false}, "notes_on_the_results": {"notes": ["The remaining notes are on the crystal's structure and ground state.", "DFT often gives a metal weak moments that the real one lacks, so this one's may not be real."]}, "run_times": {"this_property": ["Our DFT code, r²SCAN single point with Bader charges (18 atoms, 600 k-points, spin-polarised): 2.4 min on 16 vCPUs (AMD EPYC)."]}}